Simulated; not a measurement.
{"formula": "Fe5Si", "space_group": "P-3m1", "property": "magnetocrystalline anisotropy and orbital moments", "method": {"name": "r²SCAN with spin–orbit coupling, in the projected form, by second variation, summed by tetrahedra", "program": "dft", "known_error": "On 20 ferromagnetic metals in our tests, given their measured structures and orders, it had the measured easy direction for 16 and the anisotropy constant within a factor of two for 10, but another order can reverse its sign. r²SCAN has no unique form for spins that can tilt. On 60 random magnets with small cells, in the DFT code but with smearing, older PAW data and coarser k-meshes, the spin–orbit part in its multicollinear form, which we trust less, differed from the projected form's by a median of 21%, and had the other sign for 6. In the projected form, second variation came within 10% of self-consistent runs for 56 of the 58 of those that had both."}, "notes": ["Spin–orbit coupling is added to the collinear state by second variation. In r²SCAN the spin moments within atomic spheres are Fe1 2.70, Fe2 2.69, Fe3 2.44, Si −0.11 μB.", "The anisotropy field is 2K/M, the magnetic hardness is √(K/μ₀M²), and the bound on the energy product is for a coercivity as large as that field.", "The anisotropy is for 0 K, and includes the dipolar energy. We haven't tested the orbital moments against measurements.", "An element's sites are numbered as they come in the structure.", "The remaining notes are on the crystal's structure and ground state.", "r²SCAN puts the magnetic metals Cr, Fe and Co too low in energy beside many of their compounds, so one that has been made can seem unstable, most of all where that element is among its competing phases.", "r²SCAN can give a metal moments that are too large, or that the real one lacks, and can choose the wrong order."], "values": {"anisotropy_constant_MJ_per_m3": 1.19, "anisotropy_energy_meV_per_magnetic_atom": 0.1, "easy_axis": "c", "direction_is_clear_of_the_k_point_error": true, "anisotropy_field_T": 1.4, "magnetic_hardness_parameter": 0.58, "bound_on_the_energy_product_kJ_per_m3": 871, "spin_magnetisation_T": 2.09, "orbital_moments_μB": {"spins along c": {"Fe1": 0.073, "Fe2": 0.043, "Fe3": 0.069, "Si": -0.002}, "spins along a": {"Fe1": 0.057, "Fe2": 0.045, "Fe3": 0.061, "Si": -0.002}}}, "structure": {"cell": {"a": 4.006, "c": 4.949}, "sites": [["Fe", "1a", 0, 0, 0], ["Fe", "2d", "1/3", "2/3", 0.1762], ["Fe", "2d", "1/3", "2/3", 0.6751], ["Si", "1b", 0, 0, 0.5]], "relaxed_in": "r²SCAN", "starting_structure": "a calculated one from the Alexandria database"}, "ground_state": {"method": "r²SCAN", "program": "dft", "energy_above_hull_meV_per_atom": 1, "magnetic_order": "ferromagnetic"}, "notes_on_the_results": {"notes": ["The easy axis is c. Spins at right angles to it, along a, cost 0.102 meV per magnetic atom more, so K = 1.19 MJ/m³, to within about 0.05 from the k-points and how they are summed.", "In meV per magnetic atom, the energy along a less that along c is made of +0.100 from spin–orbit coupling in second variation with smearing, +0.008 from removing the smearing and −0.006 from the dipolar fields between the atoms (without a sample's shape). Half the change in each element's spin–orbit energy is Fe +0.099, Si +0.000. That splits what two elements cause together equally between them, and would add up to the first part if second order were exact.", "Orbital moments are means over a site's atoms, projected on orthogonalised (Löwdin) atomic orbitals, in second variation, and positive where parallel to the atom's spin.", "The dipolar part is summed over the spin density of the run without spin–orbit coupling. It leaves out each atom's field on itself, taking an atom to be all the points that lie nearest to it.", "In its projected form, r²SCAN sees the spin density only along the direction that is being tested, so a tilt of the spins away from that direction has no exchange field.", "The finest k-mesh has 3,888 points. The directions' energies are summed on it by tetrahedra, which have no smearing but converge more slowly with the k-mesh. The density, the spin and orbital moments and the elements' shares have a Gaussian smearing of 0.1 eV. The PAW data and the cutoff, of 561 eV, are the defaults of the DFT code."]}, "run_times": {"this_property": ["r²SCAN single point (6 atoms, 486 k-points, spin-polarised): 24 s on 4 vCPUs (Intel Xeon).", "NumPy and SciPy, dipolar sum over the spin density: 5 s on 4 vCPUs (Intel Xeon).", "r²SCAN single point with force-theorem magnetic anisotropy, continued from the converged state (6 atoms, 486 k-points, 3,888-point k-mesh for the non-self-consistent bands, spin-polarised): 3.1 min on 4 vCPUs (Intel Xeon).", "Together these used 15 vCPU-minutes."]}}